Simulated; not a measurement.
{"formula": "Zr6GaP2", "space_group": "P-62m", "property": "electric field gradients and quadrupole couplings", "method": {"name": "r²SCAN", "program": "dft", "known_error": "In our tests on 74 crystals, 83 quadrupole couplings of various elements lay typically 10% from the measured ones, and within 25% four times in five, though small ones can be far off."}, "notes": ["The gradients are for atoms at rest. Vzz is the tensor's principal value of largest size. A coupling is the size of eQVzz/h, for the isotope's tabulated quadrupole moment Q (Stone, IAEA, INDC(NDS)-0833, 2021). A site's number counts its element's sites in the structure's order."], "caution": "Some of these results are doubtful; see the notes after them.", "structure": {"cell": {"a": 7.26, "c": 3.818}, "sites": [["Zr", "3f", 0.4136, 0, 0], ["Zr", "3g", 0.742, 0, 0.5], ["Ga", "1a", 0, 0, 0], ["P", "2d", "1/3", "2/3", 0.5]], "relaxed_in": "r²SCAN", "starting_structure": "a calculated one from the Alexandria database"}, "values": {"sites": {"Zr1": {"Vzz_1e21_V_per_m2": -7.85, "asymmetry": 0.05, "isotope": "91Zr", "quadrupole_coupling_size_MHz": 33.4, "highest_NQR_line_MHz": 10.0}, "Zr2": {"Vzz_1e21_V_per_m2": 2.39, "asymmetry": 0.46, "isotope": "91Zr", "quadrupole_coupling_size_MHz": 10.2, "highest_NQR_line_MHz": 2.94}, "Ga": {"Vzz_1e21_V_per_m2": -5.01, "asymmetry": 0.0, "Vzz_axis": "along c", "isotope": "69Ga", "quadrupole_coupling_size_MHz": 20.7, "highest_NQR_line_MHz": 10.4}, "P": {"Vzz_1e21_V_per_m2": 1.22, "asymmetry": 0.0}}}, "ground_state": {"method": "r²SCAN", "program": "dft", "energy_above_hull_meV_per_atom": 48, "magnetic_order": "none"}, "notes_on_the_results": {"notes": ["By Löwdin's projections, Ga's p orbital along the axis of Vzz holds 0.87 electrons, and the two across it 0.93 each on average. These counts move charge from anions to cations, so they compare only between sites with like neighbours, and to about 0.03 electron. In our tests an imbalance of under 0.2 electron followed the gradient poorly.", "At Zr1, Zr2 and P, a coarser mesh of k-points may change the gradient by up to a quarter, or by 0.04 × 10²¹ V/m² where it is small."]}, "run_times": {"this_property": ["r²SCAN single point with electric field gradients (9 atoms, 3,024 k-points): 19 s on 16 vCPUs (AMD EPYC).", "r²SCAN single point with electric field gradients (9 atoms, 1,377 k-points): 29 s on 4 vCPUs (AMD EPYC).", "r²SCAN single point (9 atoms, 637 k-points): 24 s on 4 vCPUs (AMD EPYC).", "Together these used 8.6 vCPU-minutes."]}}